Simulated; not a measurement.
{"formula": "Cu3TaNbO8", "space_group": "P1", "property": "electric field gradients and quadrupole couplings", "method": {"name": "r²SCAN+U (U = 3 eV on Cu)", "program": "dft", "known_error": "In our tests on 74 crystals, none a known magnet or with a U, 83 quadrupole couplings lay typically 10% from the measured ones, but small ones can be far off, and in four salts with nearly degenerate d orbitals Fe's Mössbauer splittings were mostly 1.6 to 3 times too large."}, "notes": ["The gradients are for atoms at rest. Vzz is the tensor's principal value of largest size. A coupling is the size of eQVzz/h, for the isotope's tabulated quadrupole moment Q (Stone, IAEA, INDC(NDS)-0833, 2021). A site's number counts its element's sites in the structure's order.", "Spin–orbit coupling is left out, which can move the gradients at and beside Ta. In our tests it moved some heavy elements' by next to nothing, and Bi's in Bi₂Se₃ by over half.", "The gradients are those of the magnetic state, whose order, uneven filling of the orbitals or slight distortion can give a site a gradient or an asymmetry that the structure's symmetry forbids. Where it makes a site's atoms differ, the largest is given. An NQR line leaves out the hyperfine field of that order, which would split it.", "The remaining notes are on the crystal's structure and ground state.", "In our tests on ten oxides and oxychlorides of divalent Cu, the gap in r²SCAN with a U missed measured ones by 0.4 eV on average, and was from 1.0 too narrow to 0.4 too wide.", "r²SCAN+U can choose the wrong magnetic order, or give one to a crystal that really has none."], "caution": "Some of these results are doubtful; see the notes after them.", "values": {"sites": {"Cu1": {"Vzz_1e21_V_per_m2": -17.5, "asymmetry": 0.56, "Vzz_axis": "at 87° to its shortest bond (to O)", "isotope": "63Cu", "quadrupole_coupling_size_MHz": 93.2, "highest_NQR_line_MHz": 49.0}, "Cu2": {"Vzz_1e21_V_per_m2": -17.9, "asymmetry": 0.53, "Vzz_axis": "at 88° to its shortest bond (to O)", "isotope": "63Cu", "quadrupole_coupling_size_MHz": 95.3, "highest_NQR_line_MHz": 49.8}, "Cu3": {"Vzz_1e21_V_per_m2": -12.6, "asymmetry": 0.11, "Vzz_axis": "at 88° to its shortest bond (to O)", "isotope": "63Cu", "quadrupole_coupling_size_MHz": 66.9, "highest_NQR_line_MHz": 33.5}, "Ta": {"Vzz_1e21_V_per_m2": 17.9, "asymmetry": 0.4, "isotope": "181Ta", "quadrupole_coupling_size_MHz": 1369, "highest_NQR_line_MHz": 288}, "Nb": {"Vzz_1e21_V_per_m2": 7.52, "asymmetry": 0.56, "isotope": "93Nb", "quadrupole_coupling_size_MHz": 58.2, "highest_NQR_line_MHz": 9.45}, "O1": {"Vzz_1e21_V_per_m2": -4.11, "asymmetry": 0.62, "isotope": "17O", "quadrupole_coupling_size_MHz": 2.54, "highest_NQR_line_MHz": 0.716}, "O2": {"Vzz_1e21_V_per_m2": -3.81, "asymmetry": 0.53, "isotope": "17O", "quadrupole_coupling_size_MHz": 2.36, "highest_NQR_line_MHz": 0.674}, "O3": {"Vzz_1e21_V_per_m2": -2.83, "asymmetry": 0.57, "isotope": "17O", "quadrupole_coupling_size_MHz": 1.75, "highest_NQR_line_MHz": 0.497}, "O4": {"Vzz_1e21_V_per_m2": 4.62, "asymmetry": 0.29, "isotope": "17O", "quadrupole_coupling_size_MHz": 2.86, "highest_NQR_line_MHz": 0.843}, "O5": {"Vzz_1e21_V_per_m2": 4.75, "asymmetry": 0.25, "isotope": "17O", "quadrupole_coupling_size_MHz": 2.94, "highest_NQR_line_MHz": 0.871}, "O6": {"Vzz_1e21_V_per_m2": -2.81, "asymmetry": 0.75, "isotope": "17O", "quadrupole_coupling_size_MHz": 1.74, "highest_NQR_line_MHz": 0.48}, "O7": {"Vzz_1e21_V_per_m2": -3.43, "asymmetry": 0.66, "isotope": "17O", "quadrupole_coupling_size_MHz": 2.12, "highest_NQR_line_MHz": 0.594}, "O8": {"Vzz_1e21_V_per_m2": -3.9, "asymmetry": 0.85, "isotope": "17O", "quadrupole_coupling_size_MHz": 2.42, "highest_NQR_line_MHz": 0.655}}}, "structure": {"cell": {"a": 5.195, "b": 5.472, "c": 6.019, "alpha": 73.27, "beta": 83.02, "gamma": 66.13}, "sites": [["Cu", "1a", 0, 0, 0], ["Cu", "1a", 0.0803, 0.8533, 0.5279], ["Cu", "1a", 0.5393, 0.9269, 0.7649], ["Ta", "1a", 0.317, 0.3888, 0.1139], ["Nb", "1a", 0.7619, 0.4645, 0.4178], ["O", "1a", 0.1785, 0.1872, 0.3966], ["O", "1a", 0.2762, 0.1834, 0.9326], ["O", "1a", 0.301, 0.7233, 0.8651], ["O", "1a", 0.3687, 0.6122, 0.3603], ["O", "1a", 0.7111, 0.2358, 0.1673], ["O", "1a", 0.7798, 0.1282, 0.664], ["O", "1a", 0.8039, 0.6698, 0.5963], ["O", "1a", 0.9029, 0.6618, 0.1338]], "relaxed_in": "r²SCAN+U (U = 3 eV on Cu)", "starting_structure": "a calculated one from the Materials Project"}, "ground_state": {"method": "r²SCAN+U", "program": "dft", "energy_above_hull_meV_per_atom": 20, "magnetic_order": "antiferromagnetic"}, "notes_on_the_results": {"notes": ["By Löwdin's projections, Cu1's d orbitals hold 9.26 electrons, and dxy + dx²−y² − (dxz + dyz)/2 − dz² is −0.64, with z along the axis of Vzz; Cu2's d orbitals hold 9.26 electrons, and dxy + dx²−y² − (dxz + dyz)/2 − dz² is −0.65, with z along the axis of Vzz; Cu3's d orbitals hold 9.25 electrons, and dxy + dx²−y² − (dxz + dyz)/2 − dz² is −0.66, with z along the axis of Vzz. These counts move charge from anions to cations, so they compare only between sites with like neighbours, and to about 0.03 electron. A positive imbalance makes Vzz more positive, but uneven p orbitals, which aren't counted, often outweigh it.", "Where the asymmetry is near 1, Vzz's sign and axis say little.", "The remaining notes are on the crystal's structure and ground state.", "The electrons with a U may settle in several states, and this is the lowest that a search found in this cell."]}, "run_times": {"this_property": ["r²SCAN+U single point with electric field gradients (26 atoms, 144 k-points, spin-polarised): 2.2 min on 16 vCPUs (AMD EPYC).", "r²SCAN+U single point (26 atoms, 144 k-points, spin-polarised): 2.5 min on 16 vCPUs (AMD EPYC).", "Together these used 76 vCPU-minutes."]}}